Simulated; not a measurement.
{"formula": "Ca2Rh4PdAs3", "space_group": "P-4m2", "property": "relaxed structure and formation energy", "method": {"name": "r²SCAN", "program": "dft", "known_error": "On compounds other than oxides and halides in our tests, it missed measured formation enthalpies by 0.06 eV per atom and volumes by 1.6% on average. Its competing phases and elements may have used any of our builds. Put on one zero, their energies agreed within 0.13 meV per atom in nine of ten, but about one magnetic run in fifty ended in another state."}, "notes": ["A learned potential took the relaxation's first steps, and DFT finished it. No distortion of lower symmetry was looked for, except any that an order of spins or orbitals brings, so the crystal may be unstable against one.", "The hull is built from a list of measured and predicted phases of these elements, in the same method. Most of those were relaxed by a learned potential and then loosely by DFT, which in a few left the potential's cell as it was.", "In our tests the cohesive energies of 22 transition metals missed by 0.4 eV per atom on average, and a compound carries its elements' errors in proportion.", "The states at the Fermi level are averaged over about 0.1 eV.", "A label such as Rh1 counts that element's sites, in the structure's order.", "Our list of phases has no other structure of this formula, so none was compared."], "structure": {"cell": {"a": 4.155, "c": 10.306}, "sites": [["Ca", "2g", 0, 0.5, 0.2576], ["Rh", "1a", 0, 0, 0], ["Rh", "1b", 0.5, 0.5, 0], ["Rh", "2g", 0, 0.5, 0.6419], ["Pd", "1c", 0.5, 0.5, 0.5], ["As", "1d", 0, 0, 0.5], ["As", "2g", 0, 0.5, 0.8681]], "relaxed_in": "r²SCAN", "before_relaxation": {"source": "a calculated one from the Alexandria database", "space_group": "P-4m2", "cell": {"a": 4.183, "c": 10.438}, "sites": [["Ca", "2g", 0, 0.5, 0.2575], ["Rh", "1a", 0, 0, 0], ["Rh", "1b", 0.5, 0.5, 0], ["Rh", "2g", 0, 0.5, 0.6432], ["Pd", "1c", 0.5, 0.5, 0.5], ["As", "1d", 0, 0, 0.5], ["As", "2g", 0, 0.5, 0.8686]]}}, "values": {"formation_energy_eV_per_atom": -0.754, "energy_above_hull_meV_per_atom": 90, "cohesive_energy_eV_per_atom": 4.62, "band_gap_eV": 0.0, "states_at_fermi_level_per_eV_per_atom": 0.68, "unenhanced_sommerfeld_coefficient_mJ_per_K2_per_mol_of_atoms": 1.61, "density_g_per_cm3": 7.68, "volume_Å3_per_atom": 17.79, "magnetic_order": "none", "dimensions_of_bonding": 3, "is_polar": false, "nearest_neighbours_Å": {"Rh–As": 2.33, "Rh–Pd": 2.54, "Ca–Rh": 3.11}, "neighbours": {"Ca": "8 Rh (4 at 3.11 and 4 at 3.37 Å), 6 As (4 at 3.21 and 2 at 3.25 Å) and 2 Pd at 3.25 Å [CaAs₆ trigonal prism]", "Rh1 and Rh2": "4 As at 2.48 Å, 4 Rh at 2.94 Å and 4 Ca at 3.37 Å [RhAs₄ tetrahedron, angles 107 to 114°]", "Rh3": "3 As (1 at 2.33 and 2 at 2.54 Å), 2 Pd at 2.54 Å and 4 Ca at 3.11 Å", "Pd": "4 Rh at 2.54 Å, 4 As at 2.94 Å and 4 Ca at 3.25 Å", "As1": "4 Rh at 2.54 Å, 4 Pd at 2.94 Å and 4 Ca at 3.25 Å", "As2": "5 Rh (1 at 2.33 and 4 at 2.48 Å) and 4 Ca at 3.21 Å"}, "lowest_mixture_of_other_formulas": [{"formula": "Ca5Rh19As12", "space_group": "P-62m", "share_of_atoms": 0.758, "formation_energy_eV_per_atom": -0.804, "structure_is_by_analogy": true}, {"formula": "CaPd2", "space_group": "Fd-3m", "share_of_atoms": 0.1, "formation_energy_eV_per_atom": -0.716, "structure_is_from": "the Materials Project"}, {"formula": "Ca3PdAs2", "space_group": "Pnma", "share_of_atoms": 0.084, "formation_energy_eV_per_atom": -1.222, "structure_is_from": "Alexandria"}, {"formula": "CaPdAs", "space_group": "P-6m2", "share_of_atoms": 0.058, "formation_energy_eV_per_atom": -1.058, "structure_is_by_analogy": true}], "energy_above_that_mixture_meV_per_atom": 90}, "notes_on_the_results": {"notes": ["Through its 6 As, Ca shares faces with 2 Ca, edges with 2 Ca, 9 Rh and 2 Pd, and corners with 8 Ca (Ca–As–Ca 126 to 132°), 10 Rh and 4 Pd. Through their 4 As, Rh1 and Rh2 each share edges with 4 Ca and 4 Rh, and corners with 8 Ca and 8 Rh (Rh–As–Rh 114 to 123°). Through its 3 As, Rh3 shares edges with 5 Ca and 2 Pd, and corners with 2 Ca, 10 Rh (Rh–As–Rh 109 to 123°) and 4 Pd. Through its 4 As, Pd shares edges with 4 Ca, 4 Rh and 4 Pd, and corners with 8 Ca, 8 Rh and 4 Pd (Pd–As–Pd 180°).", "The formation energy is relative to fcc Ca, fcc Rh, fcc Pd (ferromagnetic in r²SCAN, unlike the real metal; the moments lower that metal by about 10 meV per Pd atom) and black As (not its usual form).", "No lower state came from starting with parallel or opposed spins."]}, "run_times": {"relaxation_and_ground_state": ["The learned potential PET-MAD, first guess at the structure, which DFT may not use (10 atoms): 9 s on 4 vCPUs (Intel Xeon).", "r²SCAN single point, 8 runs (10 atoms): from 25 s to 75 s (both of those: 196 k-points, spin-polarised, light settings) on 4 vCPUs (Intel Xeon), summing to 5.7 min.", "r²SCAN single point, 4 runs (20 atoms, spin-polarised, light settings): from 18 s (98 k-points) to 68 s (108 k-points) on 16 vCPUs, summing to 2.6 min.", "r²SCAN relaxation (10 atoms, 256 k-points, 7 steps): 16 s on 16 vCPUs (Intel Xeon).", "r²SCAN single point with band energies (10 atoms, 256 k-points, bands at 126 k-points): 11 s on 16 vCPUs (AMD EPYC).", "Together these used 73 vCPU-minutes."]}}